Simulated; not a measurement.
{"formula": "MgAu8", "space_group": "I4/mmm", "property": "optical response and colour of a metal", "method": {"name": "r²SCAN", "program": "dft", "known_error": "In our tests on 21 metals, its reflectance near 633 nm missed the measured one by 4 percentage points in the median, but by 19 to 28 in copper, TiN and AuAl₂, and in an earlier test by 38 in VN."}, "notes": ["The spectrum is that of independent particles, without local fields or spin–orbit coupling. The free electrons' damping isn't calculated, but taken as 0.1 eV. The transitions between bands are smeared by 0.1 eV, and their lifetimes, which would smooth peaks and dips, are left out.", "A reflectance is a flat surface's at normal incidence, and the colour is that of its mirror reflection in daylight. They and ε are means over polarisations. The film is free-standing and has that mean ε, and the sunlight is AM1.5G. The sphere is far smaller than the wavelength, and a value for a range is a mean over photon energy. The dip is the lowest clear local minimum from 390 to 750 nm, and its place is only rough.", "r²SCAN puts the filled d bands of Au too high, so any transitions from them begin too low, in a true metal by some tenths of an eV.", "The lowest plasmon is taken as the first energy at which ε₁ rises through zero with an ε₂ under 2, or under 5 if that zero is sharp."], "values": {"unscreened_plasma_energy_of_free_electrons_eV": 7.53, "least_unscreened_plasma_energy_over_polarisations_eV": 7.42, "polarisation_of_plasmon_and_onset": "none, as they are those of the mean ε", "lowest_plasmon_eV": null, "interband_onset_eV": null, "reflectance_percent": {"450 nm": 42, "550 nm": 66, "633 nm": 86, "650 nm": 87}, "permittivity_at_633_nm": {"ε1": -13, "ε2": 3.9}, "dip_in_reflectance": {"wavelength_nm": 440, "reflectance_percent": 42}, "interband_ε2": {"0.5 eV": 93, "0.75 eV": 26, "1 eV": 13, "1.25 eV": 8.2, "1.5 eV": 5.4, "2 eV": 3.1, "3 eV": 8.6, "5 eV": 4.7}, "plasmonic_quality_−ε1/ε2_at_633_nm": 3.3, "colour_CIELAB": {"L*": 85, "a*": 10, "b*": 24, "C*": 26}, "sunlight_absorbed_by_an_opaque_piece_percent": 21, "daylight_through_a_10_nm_film_percent": 56, "width_of_hyperbolic_range_eV": 0.0, "absorption_of_a_small_sphere_in_water_um2_per_um3": {"400 to 700 nm": 31, "700 to 1350 nm": 1.4}, "mean_interband_ε2_from_800_to_2500_nm": 21}, "structure": {"cell": {"a": 8.728, "c": 4.118}, "sites": [["Mg", "2a", 0, 0, 0], ["Au", "8h", 0.3366, 0.3366, 0], ["Au", "8i", 0.3305, 0, 0]], "relaxed_in": "r²SCAN", "starting_structure": "a calculated one from the Alexandria database"}, "ground_state": {"method": "r²SCAN", "program": "dft", "energy_above_hull_meV_per_atom": 3, "magnetic_order": "none"}, "notes_on_the_results": {"notes": ["The free electrons' plasma energy is 7.53 eV (7.5 across c and 7.7 along c). The mean ε₁ first rises through zero at 5.64 eV, but with an ε₂ of 4.3 that is too damped to count as a plasmon. With such a loss a zero counts only if its width is under a fifth of its energy, and this one's width is more than that energy. The mean ε has no plasmon up to 23 eV.", "Up to 8 eV, the mean ε₂ of the transitions between bands has a local peak of 8.8 at 3.1 eV. It is already over 1 at 0.3 eV, the lowest energy that is looked at, so no onset is given.", "Between 0.5 and 5 eV, a small sphere of it in water absorbs with its most prominent peak at 2.32 eV, where its cross-section for each volume is 51 μm² per μm³ and ε is −4.2 + 4.5i for the polarisation that absorbs most. By 5 eV that cross-section has risen further, to 81. The sphere's plasmon needs ε₁ near −3.5 and a small ε₂.", "From 5.60 eV to 5.70 eV, ε₁ is negative for one polarisation and positive for another. But to count as hyperbolic it has to be larger in size than ε₂ in both, and no such range is 0.05 eV wide. Within that stretch it comes nearest at 5.65 eV, where ε is 0.04 + 4.3i across c and −0.05 + 4.3i along c.", "The remaining notes are on the crystal's structure and ground state.", "The crystal's relaxation began in space group C2/m with 9 atoms in the primitive cell, and ended within 0.03 Å of the higher symmetry of space group I4/mmm."]}, "run_times": {"this_property": ["r²SCAN single point with independent-particle optics (9 atoms, 375 k-points, 131 bands, k·p interpolation between the k-points): 2.9 min on 4 vCPUs (AMD EPYC)."]}}